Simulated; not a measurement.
{"formula": "Sr2Pd3InGe4", "space_group": "P-4m2", "property": "plasma frequency and Fermi velocity", "method": {"name": "r²SCAN", "program": "The DFT code and BoltzTraP2 26.3.1", "known_error": "In our tests on 28 metals, its plasma frequencies missed the measured ones by 13% in the median and were mostly too high, most of all in the magnets Fe and FeSn, at 1.7 and 2.6 times the measured."}, "notes": ["BoltzTraP2 interpolated the bands from 654 irreducible k-points. The sums over the Fermi surface are at 300 K, without spin–orbit coupling. The plasma frequency is Drude's, unscreened. All electrons are taken to have one mean free path λ, which isn't calculated. Correlations that make electrons heavier are left out."], "structure": {"cell": {"a": 4.375, "c": 10.807}, "sites": [["Sr", "2g", 0, 0.5, 0.2592], ["Pd", "1a", 0, 0, 0], ["Pd", "2g", 0, 0.5, 0.6199], ["In", "1b", 0.5, 0.5, 0], ["Ge", "1c", 0.5, 0.5, 0.5], ["Ge", "1d", 0, 0, 0.5], ["Ge", "2g", 0, 0.5, 0.8514]], "relaxed_in": "r²SCAN", "starting_structure": "a calculated one from the Alexandria database"}, "values": {"plasma_frequency_eV": 4.76, "rms_fermi_velocity_1e5_m_per_s": 6.61, "resistivity_times_mean_free_path_1e-16_ohm_m2": 14.8, "lowest_plasma_frequency_eV": 3.54, "highest_plasma_frequency_eV": 5.27, "resistivity_times_mean_free_path_along_best_axis_1e-16_ohm_m2": 12.3, "resistivity_times_mean_free_path_along_worst_axis_1e-16_ohm_m2": 25.1}, "ground_state": {"method": "r²SCAN", "program": "dft", "energy_above_hull_meV_per_atom": 34, "magnetic_order": "none"}, "notes_on_the_results": {"notes": ["The plasma frequency is 5.27 eV in the ab plane and 3.54 along c, with a root mean square of 4.76. On their own k-mesh, these sums have 0.41 states per eV and atom at the Fermi level.", "The resistivity times λ is 12.3 × 10⁻¹⁶ Ω m² in the ab plane and 25.1 along c, with a harmonic mean of 14.8."]}, "run_times": {"this_property": ["r²SCAN single point with band energies (10 atoms, 256 k-points, bands at 50 k-points): 20 s on 4 vCPUs (AMD EPYC).", "r²SCAN single point with band energies, 6 runs (10 atoms, 256 k-points): from 15 s (bands at 252 k-points) to 33 s (bands at 320 k-points) on 16 vCPUs (AMD EPYC), summing to 2.6 min.", "BoltzTraP2, band interpolation and Boltzmann transport, 4 runs (10 atoms, 6 bands): from 5 s (50 irreducible k-points) to 8 s (654 irreducible k-points) on 4 vCPUs (AMD EPYC), summing to 24 s.", "Together these used 44 vCPU-minutes."]}}